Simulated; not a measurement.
{"formula": "BaSrCaWO6", "space_group": "P-1", "property": "dielectric response", "method": {"name": "r²SCAN perturbation theory, at 0 K", "program": "dft", "known_error": "In our tests against measurements, in r²SCAN, electronic permittivities under 5, in transition metals' compounds, were typically 10% off (4 crystals), and static ones from 20 to 40 were 16% off (20, mostly measured at room temperature)."}, "notes": ["The indices and the reflectance, at normal incidence, hold well below the gap and above the vibrations, and the polarisability is by Clausius and Mossotti's relation. A single permittivity is a mean over directions, and the single index and the reflectance follow from the mean electronic permittivity. The principal indices are listed lowest first, and the birefringence is their spread.", "Tensors have x along a and y in the plane of a and b, and a Born tensor is that of the atom at its site's listed position, with a row for each direction of the field. An element's sites are numbered in the structure's order.", "The listed frequencies are harmonic, at Γ and transverse, with each degenerate set given once. Stability away from Γ wasn't calculated.", "The values leave out spin–orbit coupling.", "The remaining notes are on the crystal's structure and ground state.", "In a wide-gap oxide of Ti, V, Nb, Ta, Mo or W, the gap in r²SCAN is typically 0 to 15% below the measured edge of absorption, by our tests."], "values": {"static_permittivity": 24.3, "electronic_permittivity": 4.08, "ionic_permittivity": 20.2, "refractive_index": 2.02, "principal_refractive_indices": [2.017, 2.019, 2.027], "birefringence": 0.01, "reflectance_below_the_gap": 0.114, "electronic_polarisability_Å3_per_formula_unit": 17.4, "static_permittivity_tensor": [[22.0, -2.9, 0.7], [-2.9, 23.5, 1.3], [0.7, 1.3, 27.3]], "electronic_permittivity_tensor": [[4.1, 0.02, 0.01], [0.02, 4.08, 0.01], [0.01, 0.01, 4.07]], "born_charges_e": [{"site": "Ba", "mean": 2.71, "tensor": [[2.73, -0.07, 0.06], [-0.05, 2.65, -0.03], [-0.07, -0.05, 2.74]]}, {"site": "Sr", "mean": 2.55, "tensor": [[2.61, 0.16, 0.09], [0.18, 2.59, 0.02], [-0.07, 0.12, 2.46]]}, {"site": "Ca1", "mean": 3.04, "tensor": [[2.99, 0.22, -0.23], [-0.1, 3.1, 0.09], [0.24, -0.06, 3.03]]}, {"site": "Ca2", "mean": 3.05, "tensor": [[3.13, -0.09, -0.25], [0.16, 2.99, 0.05], [0.14, -0.17, 3.04]]}, {"site": "W1", "mean": 7.03, "tensor": [[6.9, -0.03, 0.01], [0.06, 7.14, -0.01], [0.15, 0.06, 7.05]]}, {"site": "W2", "mean": 7.04, "tensor": [[7.19, -0.04, -0.08], [-0.15, 6.91, 0.12], [0.1, 0.04, 7.02]]}, {"site": "O1", "mean": -2.55, "tensor": [[-1.82, 0.02, 0.48], [0.03, -1.82, -0.1], [0.47, -0.08, -3.99]]}, {"site": "O2", "mean": -2.58, "tensor": [[-2.67, -1.06, -0.12], [-1.22, -3.23, -0.24], [-0.2, -0.23, -1.84]]}, {"site": "O3", "mean": -2.57, "tensor": [[-3.29, -1.19, -0.09], [-1.04, -2.6, -0.09], [-0.15, -0.03, -1.83]]}, {"site": "O4", "mean": -2.54, "tensor": [[-3.1, 1.03, -0.29], [1.1, -2.72, 0.29], [-0.35, 0.28, -1.81]]}, {"site": "O5", "mean": -2.54, "tensor": [[-2.6, 1.09, -0.27], [1.05, -3.23, 0.33], [-0.3, 0.35, -1.79]]}, {"site": "O6", "mean": -2.56, "tensor": [[-1.97, -0.02, 0.42], [-0.03, -1.7, -0.3], [0.35, -0.29, -4.02]]}], "infrared_active_frequencies_cm-1": [65, 78, 83, 106, 110, 120, 122, 126, 133, 202, 214, 221, 226, 239, 247, 251, 256, 263, 267, 278, 293, 305, 311, 319, 358, 367, 433, 555, 562, 566, 574, 585, 594], "permittivity_that_each_adds": [2.01, 0.86, 0.38, 0.46, 1.04, 1.16, 2.08, 0.44, 1.65, 0.11, 0.72, 0.45, 0.24, 0.23, 0.61, 1.09, 0.73, 0.46, 0.55, 1.19, 0.28, 0.52, 0.73, 0.7, 0.02, 0.0, 0.0, 0.27, 0.25, 0.4, 0.03, 0.41, 0.09], "other_optical_frequencies_cm-1": [48, 70, 92, 105, 113, 118, 126, 141, 146, 195, 198, 222, 388, 401, 420, 425, 429, 455, 579, 588, 594, 697, 816, 822], "highest_polar_longitudinal_frequency_cm-1": 734}, "structure": {"cell": {"a": 5.884, "b": 5.885, "c": 8.31, "alpha": 90.38, "beta": 90.29, "gamma": 89.8}, "sites": [["Ba", "2i", 0.004, 0.5146, 0.7498], ["Sr", "2i", 0.498, 0.0227, 0.7505], ["Ca", "1a", 0, 0, 0], ["Ca", "1h", 0.5, 0.5, 0.5], ["W", "1b", 0, 0, 0.5], ["W", "1e", 0.5, 0.5, 0], ["O", "2i", 0.0675, -0.0166, 0.2731], ["O", "2i", 0.2053, 0.2516, 0.5217], ["O", "2i", 0.2432, 0.3003, 0.985], ["O", "2i", 0.2518, 0.7982, 0.5439], ["O", "2i", 0.3077, 0.7606, 0.9581], ["O", "2i", 0.4515, 0.5401, 0.2274]], "relaxed_in": "r²SCAN", "starting_structure": "a calculated one from the Materials Project"}, "ground_state": {"method": "r²SCAN", "program": "dft", "energy_above_hull_meV_per_atom": 14, "magnetic_order": "none"}, "notes_on_the_results": {"notes": ["Of the 20.2 that the ions add to the mean permittivity, 2.08 comes from the vibration at 122 cm⁻¹ (kinetic energy 49% Ba, 24% W and 16% O), 2.01 from that at 65 cm⁻¹ (63% Sr, 18% Ba and 10% O) and 1.65 from that at 133 cm⁻¹ (37% Sr, 24% W, 21% Ba and 15% O). The polar vibrations' mean frequency, weighted by what each adds and taken over inverse squares, is 126 cm⁻¹.", "The lowest optical vibration's kinetic energy is 51% O, 37% Sr and 13% Ba, and the highest one's 100% O.", "The structure's symmetry forbids piezoelectricity."]}, "run_times": {"this_property": ["r²SCAN DFPT Γ-point phonons, permittivity and Born charges with their ground state (20 atoms, 36 k-points, further k-points of its own for the field's response): 1.8 min on 16 vCPUs (Intel Xeon)."]}}